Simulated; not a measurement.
{"formula": "C20H13ClO2S", "space_group": "P-1", "property": "spin–orbit splittings at the band edges", "method": {"name": "r²SCAN with spin–orbit coupling", "program": "dft", "known_error": "In our tests on 11 semiconductors with no atom heavier than tellurium, r²SCAN's split-off energies were typically 5% under the measured ones (in Carrier and Wei, arXiv:cond-mat/0403409), while its gaps are usually too narrow, and its spin splittings have had only one test against measurement (Sakano et al., arXiv:1205.3005)."}, "notes": ["The bands, and so the gap, were made self-consistent with spin–orbit coupling, with no atom moved.", "The crystal has an inversion, which with time reversal keeps every level twofold, so no band's spins are split.", "Coordinates of k are in the reciprocal axes of the conventional cell.", "The remaining notes are on the crystal's structure and ground state.", "In a crystal of molecules, the gap in r²SCAN+rVV10 was typically 35 to 45% narrower than by G₀W₀ in our tests."], "structure": {"cell": {"a": 8.154, "b": 9.145, "c": 11.118, "alpha": 74.53, "beta": 84.31, "gamma": 70.95}, "sites": [["C", "2i", -0.009, 0.4919, 0.1948], ["C", "2i", 0.0268, 0.0554, 0.6896], ["C", "2i", 0.0575, 0.4301, 0.7099], ["C", "2i", 0.0737, 0.805, 0.2804], ["C", "2i", 0.1375, 0.5326, 0.8636], ["C", "2i", 0.1087, 0.0161, 0.1338], ["C", "2i", 0.1476, 0.0171, 0.5894], ["C", "2i", 0.162, 0.1347, 0.4822], ["C", "2i", 0.1617, 0.8488, 0.1649], ["C", "2i", 0.17, 0.1069, 0.0306], ["C", "2i", 0.229, 0.3815, 0.6686], ["C", "2i", 0.2522, 0.8587, 0.5984], ["C", "2i", 0.2793, 0.0955, 0.3882], ["C", "2i", 0.3098, 0.481, 0.8257], ["C", "2i", 0.2785, 0.7666, 0.0862], ["C", "2i", 0.2887, 0.0249, 0.954], ["C", "2i", 0.3558, 0.407, 0.7275], ["C", "2i", 0.3394, 0.8581, 0.9824], ["C", "2i", 0.3697, 0.8202, 0.5039], ["C", "2i", 0.3842, 0.9387, 0.3985], ["H", "2i", 0.0793, 0.2571, 0.4707], ["H", "2i", 0.1039, 0.5934, 0.9382], ["H", "2i", 0.1268, 0.4511, 0.1682], ["H", "2i", 0.1304, 0.2359, 1.0097], ["H", "2i", 0.2628, 0.3251, 0.5913], ["H", "2i", 0.2418, 0.7664, 0.6801], ["H", "2i", 0.289, 0.1886, 0.3068], ["H", "2i", 0.3211, 0.6378, 0.1067], ["H", "2i", 0.3427, 0.0899, 0.8726], ["H", "2i", 0.4078, 0.5028, 0.8707], ["H", "2i", 0.4517, 0.6973, 0.5148], ["H", "2i", 0.477, 0.91, 0.3247], ["H", "2i", 0.49, 0.373, 0.6962], ["O", "2i", -0.0072, 0.0733, 0.22], ["O", "2i", 0.2772, 0.5069, 0.3295], ["S", "2i", 0.1042, 0.605, 0.3674], ["Cl", "2i", 0.5119, 0.2375, 0.1175]], "relaxed_in": "r²SCAN+rVV10", "starting_structure": "a measured one from the Crystallography Open Database"}, "values": {"r²SCAN_gap_without_the_coupling_eV": 2.72, "r²SCAN_gap_with_the_coupling_eV": 2.72, "valence_top_at": "near k = (0.33, 0, 0.08)", "conduction_bottom_at": "near k = (0, 0.25, 0.5)", "valence_spin_splitting_meV": 0, "valence_spin_splitting_coefficient_α_eV_Å": 0, "conduction_spin_splitting_meV": 0, "conduction_spin_splitting_coefficient_α_eV_Å": 0}, "ground_state": {"method": "r²SCAN+rVV10", "program": "dft", "energy_above_hull_meV_per_atom": 246, "magnetic_order": "none"}, "notes_on_the_results": {"notes": ["Without the coupling, neither edge is a threefold level that lies clear of the other bands, so no split-off energy is given.", "The remaining notes are on the crystal's structure and ground state.", "Its volume ends 6% smaller than in the measured structure from which it began. The calculation leaves out thermal and zero-point expansion."]}, "run_times": {"this_property": ["r²SCAN single point, 2 runs (74 atoms): 11 s (18 k-points) and 20 s (60 k-points) on 16 vCPUs (AMD EPYC).", "r²SCAN single point with band energies, 3 runs (74 atoms, 18 k-points): from 34 s (bands at 30 k-points) to 57 s (bands at 46 k-points) on 16 vCPUs, summing to 2.2 min.", "r²SCAN+SOC single point with band energies (74 atoms, 18 k-points, with a search for the band edges over many further k-points): 65 s on 16 vCPUs (Intel Xeon).", "Together these used 61 vCPU-minutes."]}}